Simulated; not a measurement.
{"formula": "Ti2Au8Al", "space_group": "Immm", "property": "Bader charges", "method": {"name": "r²SCAN, with Bader's analysis of the density", "program": "our DFT code", "known_error": "In our tests on over 100 crystals, our DFT code's and VASP's mean charges of an element differed by 0.01 e in the median, and by about 0.3 e at most, in perchlorates, where our DFT code's match a calculation with all the electrons."}, "notes": ["Sites are numbered by element in the order of the structure's list, and are given only where an element's atoms differ by 0.05 e or more.", "A Bader charge is not an oxidation state: in a salt it's usually smaller, and in an alloy it also counts how the atoms share the space.", "Our own script averages the atoms' charges, and gives any maximum of the density on a bond between two like atoms of a non-metal or metalloid to those atoms.", "Electrons between the atoms, as in an electride, count as an atom's unless the density has a maximum there.", "The values leave out spin–orbit coupling."], "values": {"mean_charges_e": {"Ti": 1.61, "Au": -0.65, "Al": 1.99}, "charges_of_unlike_sites_e": {"Au1": -0.5, "Au2": -0.46, "Au3": -0.83}, "mean_basin_volumes_Å3": {"Ti": 9.9, "Au": 20.4, "Al": 6.5}}, "structure": {"cell": {"a": 4.588, "b": 6.565, "c": 12.574}, "sites": [["Ti", "4i", 0, 0, 0.199], ["Au", "4g", 0, 0.2118, 0], ["Au", "4j", 0.5, 0, 0.3313], ["Au", "8l", 0, 0.2841, 0.3627], ["Al", "2c", 0.5, 0.5, 0]], "relaxed_in": "r²SCAN", "starting_structure": "a calculated one from the Alexandria database"}, "ground_state": {"method": "r²SCAN", "program": "our DFT code", "energy_above_hull_meV_per_atom": 75, "magnetic_order": "none"}, "run_times": {"this_property": ["Our DFT code, r²SCAN single point with Bader charges (11 atoms, 480 k-points): 53 s on 4 vCPUs (Intel Xeon)."]}}